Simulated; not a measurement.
{"film": "silicon-rich hydrogenated amorphous silicon nitride (SiN:H) with 13% H", "guest": "Cs", "charge": "+1", "method": "Plane-wave PAW DFT in our DFT code, at Γ, in fixed periodic cells with one added atom of the guest. Many starts were proposed by a learned potential, and r²SCAN found every structure here, with a cutoff of 330 eV, coarse grids and a held total spin. Energies are single points at those structures, with a free spin and the program's search for lower electronic states, in r²SCAN, r²SCAN+rVV10 and PBEsol at 570 eV, and in HSE06 and DD-PBE0 at 510 eV. (The cutoffs are smooth, and the program's warnings quote their upper ends, 10% higher.) Another method may prefer another site, spin or path than r²SCAN's. DD-PBE0 is PBE0 with 1/ε∞ of exact exchange, here 0.25. A full shell with a wide gap was tested for a magnetic state only in r²SCAN. There is no spin–orbit coupling, and no thermal or zero-point term. A cell's highest filled and lowest empty Kohn–Sham levels are given where they lie at the guest, shifted for its images, which can put them outside the gap.", "cells": "The film is modelled by 5 periodic cells, with no surface, which were chosen from 12 for a low energy and a wide gap. Each was built from chosen groups, with no dangling bond, by Wooten, Winer and Weaire's bond switching on our own rough springs, at a chosen 2.6 g/cm³, so its chemistry is assumed, and a deposited film has more defects. The learned potential PET-MAD-S 1.6 then relaxed each, with or without a brief anneal, and kept whichever of 50 or more local disturbances lowered it, and r²SCAN+rVV10 relaxed it to zero stress. This record uses 2 of them.", "check_against_measurements": "This film and charge haven't been checked. In the method's main check, which it missed, singly charged ions' barriers in SiO₂ and As₂Se₃ were about a quarter too low. Six looser comparisons were from 56% too low to 31% too high, and four disputed or doubtful measurements were missed by factors of 2 to 9.", "known_errors": "Cells' barriers scatter by a median 21% of their mean. A missed chain leaves a barrier too high, and a missed site too low. Searched twice as hard from another seed, 11 barriers under 2.8 eV moved by a mean of 7% (37% at worst). Higher ones are usually too high: 11 moved by a mean of 12% (39% at worst), mostly downwards. The RPA, at r²SCAN's structures, differed from 113 full shells' barriers by a mean of 4%, and VASP's r²SCAN from 14 barriers by 1%. In cells four times as large, 9 barriers at charge +1 moved by a mean of 1.4%, and 3 other saddles weren't found again. Real films have rarer and deeper traps, and other defects, than a few small cells do.", "film_alone": {"atoms_in_a_cell": {"Si": 52, "N": 56, "H": 16}, "density_g_per_cm3": 2.63, "r²SCAN_permittivity_at_Γ_as_a_median_of_three_cells": {"static": 7.06, "optical": 4.07}, "gap_at_Γ_eV": {"r²SCAN": 2.62, "r²SCAN+rVV10": 2.59, "PBEsol": 2.21, "HSE06": 3.29, "DD-PBE0": 4.03}, "flaws_summed_over_these_cells": {"Si with 3 bonds": 2}}, "definitions": "A cell's barrier is the highest top on the lowest chain of hops found that takes the guest from its lowest site to a site at least 10 Å away, and counts from the lowest site. The search, in r²SCAN, pulled the guest from the low sites in many directions, ran elastic bands between some of them, converged the saddles that mattered, and relaxed to both sides of each. The other methods were run only at the first site and r²SCAN's one or two highest tops, so they can miss their own highest. It's that atom's own barrier, with no field and no other defect. The charge is the whole cell's, and the barrier has no correction for its images. The film's strain energy is that of its atoms as they stand, with the guest taken away, over the untouched film. Its lasting change compares the last site with the first, each emptied and relaxed. Two of the film's atoms count as bonded up to 0.33 Å over their covalent radii's sum, unless both are Si, Ge, B or P and they share two or more N, O or C neighbours. A bond is listed as broken or made only if their distance also changes by over 0.5 Å, and a metal's contacts with metals, Si or Ge aren't listed.", "this_charge's_mean_energy_over_the_stablest_at_mid-gap_eV": {"r²SCAN": 0.0, "HSE06": 0.0}, "mean_barrier_eV": {"r²SCAN": 8.28, "r²SCAN+rVV10": 8.25, "PBEsol": 7.2, "HSE06": 8.1, "DD-PBE0": 8.12}, "methods_spread_percent_of_r²SCAN's": 13, "methods_agree_on_the_cells'_order": true, "rates": {"about": "log₁₀ of the rate a second of such a move, from each method's mean barrier, with an assumed prefactor of 10¹³ a second, no field, and the film and the charge unchanged. An error of 0.2 eV is 1.5 powers of ten at 400 °C.", "100 °C": {"r²SCAN": -98.8, "r²SCAN+rVV10": -98.4, "PBEsol": -84.2, "HSE06": -96.4, "DD-PBE0": -96.7, "r²SCAN's_slowest_and_fastest_cells": [-100.4, -97.2]}, "400 °C": {"r²SCAN": -49.0, "r²SCAN+rVV10": -48.8, "PBEsol": -40.9, "HSE06": -47.6, "DD-PBE0": -47.8, "r²SCAN's_slowest_and_fastest_cells": [-49.9, -48.1]}}, "by_cell": {"cell 1": {"search": "2 paths that a learned potential proposed, 159 pulls and 5 bands met 44 sites and 5 converged saddles, in 8,057 force calls, of which the last 4,858 gained little or nothing.", "barrier_eV": {"r²SCAN": 8.4, "r²SCAN+rVV10": 8.33, "PBEsol": 7.32, "HSE06": 8.43, "DD-PBE0": 8.45}, "r²SCAN": {"lowest_site": {"film's_bonds_changed": {"broken": {"Si–Si": 1, "N–H": 1}, "made": {"Si–H": 1, "Si–N": 1}}, "neighbours_Å": "H 2.52, H 2.69, H 2.85, H 3.08, N 3.21, N 3.36, N 3.37", "cell's_moment_μB": 0, "film's_strain_energy_eV": -0.29, "atoms_within_3.6_Å_of_the_guest_xyz": "H -0.97 -0.61 2.24; H 0.49 -1.73 -2.01; H -0.01 0.48 -2.81; H -0.74 -2.87 0.84; N 2.92 1.33 -0.12; N -1.53 2.37 -1.81; Si -0.14 1.95 -2.74; N -3.24 0.52 -0.74; Si -0.19 -0.16 3.41; N 1.32 2.55 -2.01; N 1.44 -0.68 3.23"}, "highest_top": {"distance_from_the_lowest_site_Å": 10.3, "film's_bonds_changed_since_then": {"broken": {"Si–N": 1}}, "neighbours_Å": "N 2.67, N 2.79, N 2.82, Si 2.82, N 2.84, H 2.87, N 2.93, N 3.02, Si 3.23, Si 3.25, N 3.34", "cell's_moment_μB": 0.0, "film's_strain_energy_eV": 4.79, "atoms_within_3.6_Å_of_the_guest_xyz": "N 0.41 -0.87 -2.49; N 2.71 -0.15 -0.67; N -1.33 0.59 2.42; Si 0.44 0.85 2.66; N -2.84 -0.08 -0.08; H -1.74 -1.74 1.48; N 1.59 -0.57 2.39; N -1.47 -2.47 -0.93; Si -2.54 -1.76 0.24; Si 2.08 -1.23 -1.95; Si 2.89 -0.75 1.08; Si -2.74 0.85 1.40; Si -2.70 0.71 -1.61; Si -0.96 2.54 -1.75; Si 1.48 2.52 1.41; Si -1.07 -1.85 -2.49; N 0.50 2.02 -2.61; Si 0.33 0.54 -3.46"}, "hops": [{"top_eV": 2.52, "neighbours_at_the_top_Å": "H 2.40, H 2.46, H 2.71, N 2.79, N 2.93, N 3.20, N 3.21, N 3.51", "next_site_eV": 0.07, "neighbours_there_Å": "H 2.56, H 2.58, N 3.03, N 3.18, N 3.32, N 3.61", "guest_moves_Å": 5.6, "film's_largest_move_Å": 1.4}, {"top_eV": 4.13, "neighbours_at_the_top_Å": "H 2.41, N 2.65, N 2.76, N 2.76, N 2.85, N 2.95, N 3.27, Si 3.39", "next_site_eV": 3.86, "neighbours_there_Å": "N 2.67, N 2.80, N 2.83, Si 2.83, H 2.84, N 2.85, N 2.90, N 3.01, Si 3.25, Si 3.28, N 3.38", "guest_moves_Å": 5.0, "film's_largest_move_Å": 1.7, "lesser_sites_passed": 1}, {"top_eV": 8.4, "neighbours_at_the_top_Å": "N 2.67, N 2.79, N 2.82, Si 2.82, N 2.84, H 2.87, N 2.93, N 3.02, Si 3.23, Si 3.25, N 3.34", "next_site_eV": 4.52, "neighbours_there_Å": "N 2.67, N 2.79, N 2.82, Si 2.82, N 2.84, H 2.86, N 2.94, N 3.01, Si 3.23, Si 3.25, N 3.34", "guest_moves_Å": 0.0, "film's_largest_move_Å": 1.8}], "film's_bonds_changed_at_the_end": {"broken": {"Si–H": 1, "Si–N": 1}, "made": {"Si–Si": 1, "N–H": 1}}, "lasting_change_in_the_film_eV": 0.59}}, "cell 2": {"search": "4 paths that a learned potential proposed, 187 pulls and 7 bands met 46 sites and 19 converged saddles, in 11,434 force calls, of which the last 5,161 gained little or nothing.", "barrier_eV": {"r²SCAN": 8.16, "r²SCAN+rVV10": 8.17, "PBEsol": 7.08, "HSE06": 7.76, "DD-PBE0": 7.79}, "r²SCAN": {"lowest_site": {"film's_bonds_changed": "none", "neighbours_Å": "H 2.59, H 2.73, H 2.78, H 2.84, H 2.89, N 2.94, H 3.15, N 3.50, Si 3.74", "cell's_moment_μB": 0, "film's_strain_energy_eV": 0.46, "atoms_within_3.6_Å_of_the_guest_xyz": "H 2.49 -0.09 -0.71; H 1.22 -1.95 1.47; H -0.79 0.97 2.48; H -1.21 -1.99 1.61; H -0.88 2.30 -1.51; N -1.78 -1.62 -1.69; N 0.15 0.93 2.89; N 0.01 2.78 -1.46; H 1.96 2.39 0.62; N 1.12 2.79 1.03; N 0.28 -0.78 -3.40"}, "highest_top": {"distance_from_the_lowest_site_Å": 7.8, "film's_bonds_changed_since_then": {"broken": {"Si–N": 1}, "made": {"Si–N": 1}}, "neighbours_Å": "N 2.55, N 2.63, Si 2.79, Si 2.81, N 2.83, N 2.84, N 2.85, Si 2.98, H 2.99", "cell's_moment_μB": 0, "film's_strain_energy_eV": 4.53, "atoms_within_3.6_Å_of_the_guest_xyz": "N 1.26 -1.22 -1.84; N -1.39 1.30 1.80; Si 2.18 0.21 -1.72; Si -1.04 -0.25 2.60; Si -0.34 -1.52 -2.35; N -1.21 -1.79 1.83; N -1.67 -1.99 -1.16; N 0.87 2.71 0.17; Si 2.37 1.80 0.08; H 2.35 1.20 1.41; Si -2.24 -2.00 0.49; Si -0.53 2.76 1.18; H 0.63 2.93 -0.80; N -0.84 0.04 -3.04; N 0.59 -0.34 3.09; N -3.22 -0.52 0.50; Si -3.07 0.83 1.54; N 1.58 1.42 -2.84"}, "hops": [{"top_eV": 6.8, "neighbours_at_the_top_Å": "N 2.64, H 2.68, N 2.83, H 2.89, N 2.94, Si 2.98, Si 2.99, N 3.00, N 3.06", "next_site_eV": 5.58, "neighbours_there_Å": "H 2.40, N 2.81, N 3.00, Si 3.03, Si 3.05, N 3.06, N 3.11, N 3.34, N 3.60, N 3.72", "guest_moves_Å": 6.4, "film's_largest_move_Å": 3.4, "lesser_sites_passed": 1}, {"top_eV": 7.57, "neighbours_at_the_top_Å": "H 2.40, N 2.73, N 2.76, Si 2.78, N 3.10, N 3.10, N 3.11, N 3.24", "next_site_eV": 1.1, "neighbours_there_Å": "H 2.44, H 2.46, H 2.65, N 2.93, N 2.98, N 3.10, N 3.33, N 3.43, N 3.55", "guest_moves_Å": 3.4, "film's_largest_move_Å": 3.5}, {"top_eV": 6.87, "neighbours_at_the_top_Å": "N 2.37, H 2.47, H 2.53, N 2.78, N 2.83, N 2.86, N 2.94, Si 3.05, N 3.31", "next_site_eV": 6.65, "neighbours_there_Å": "N 2.46, H 2.61, H 2.76, N 2.76, N 2.85, N 2.88, Si 2.97, N 3.05, N 3.16, H 3.17, N 3.18", "guest_moves_Å": 5.3, "film's_largest_move_Å": 1.7, "lesser_sites_passed": 1}, {"top_eV": 8.16, "neighbours_at_the_top_Å": "N 2.55, N 2.63, Si 2.79, Si 2.81, N 2.83, N 2.84, N 2.85, Si 2.98, H 2.99", "next_site_eV": 2.86, "neighbours_there_Å": "H 2.65, N 2.73, N 2.76, N 2.80, N 2.83, N 2.95, N 3.04, H 3.15, N 3.29", "guest_moves_Å": 4.5, "film's_largest_move_Å": 1.7, "lesser_sites_passed": 1}, {"top_eV": 5.62, "neighbours_at_the_top_Å": "H 2.32, H 2.45, N 2.57, N 2.69, N 2.71, N 2.81", "next_site_eV": 1.23, "neighbours_there_Å": "H 2.46, H 2.46, H 2.67, N 2.92, N 3.00, N 3.10, N 3.31, N 3.46, N 3.53", "guest_moves_Å": 5.5, "film's_largest_move_Å": 1.7, "lesser_sites_passed": 1}], "film's_bonds_changed_at_the_end": "none", "lasting_change_in_the_film_eV": 0.15}}}, "doubts": ["Some of these results are doubtful; see the notes after them."], "notes_on_the_results": {"doubts": ["At the highest top in cell 1, in PBEsol, a hole lies in the film, or in a new bond between its anions.", "In cell 1 a clearly lower chain also goes 10 Å, but was followed only as far as a shallow site, so the barrier may be too high.", "In the single step over the highest top in cell 1, one of the film's atoms moves 1.8 Å, and the guest only 0.0 Å. That may be what frees the guest, or a lower chain may avoid it."]}, "run_times": ["further relaxations at one charge, in r²SCAN at the searches' cutoff, in our DFT code, 2 runs (125 atoms): 47 to 53 s each on one H100.", "a stretch of the search for hops, in r²SCAN at the searches' cutoff, in our DFT code, 4 runs (125 atoms): 306 to 728 s each on one H100.", "searches for saddles and their ends with a learned potential, and not DFT, 4 runs (125 atoms): 48 to 175 s each on one shared H100.", "saddles from proposed paths, in r²SCAN at the searches' cutoff, in our DFT code, 2 runs (125 atoms): 32 to 93 s each on one H100.", "single points in r²SCAN, with the search for lower states, in our DFT code, 7 runs (124 to 125 atoms): 75 to 405 s each on 8 vCPUs (AMD EPYC 9755).", "single points in r²SCAN, then r²SCAN+rVV10, then PBEsol, with the search for lower states, in our DFT code, 4 runs (125 atoms): 82 to 376 s each on 8 vCPUs (AMD EPYC 9755).", "single points in HSE06, then DD-PBE0, with the search for lower states, in our DFT code, 4 runs (125 atoms): 14 to 25 s each on one H100.", "relaxations of the film with the guest taken out, in r²SCAN at the searches' cutoff, in our DFT code, 2 runs (124 atoms): 184 to 229 s each on 4 vCPUs (AMD EPYC 9755)."]}